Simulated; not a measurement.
{"formula": "LaSc2S3", "space_group": "P-3m1", "property": "optical response and colour of a metal", "method": {"name": "r²SCAN", "program": "dft", "known_error": "In our tests on 21 metals, its reflectance near 633 nm missed the measured one by 4 percentage points in the median, but by 19 to 28 in copper, TiN and AuAl₂, and in an earlier test by 38 in VN."}, "notes": ["The spectrum is that of independent particles, without local fields or spin–orbit coupling. The free electrons' damping isn't calculated, but taken as 0.1 eV. The transitions between bands are smeared by 0.1 eV, and their lifetimes, which would smooth peaks and dips, are left out.", "A reflectance is a flat surface's at normal incidence, and the colour is that of its mirror reflection in daylight. They and ε are means over polarisations. The film is free-standing and has that mean ε, and the sunlight is AM1.5G. The sphere is far smaller than the wavelength, and a value for a range is a mean over photon energy.", "r²SCAN misplaces the f levels of La, so the transitions from or to them are unreliable.", "The lowest plasmon is taken as the first energy at which ε₁ rises through zero with an ε₂ under 2, or under 5 if that zero is sharp. The strongest peak of energy loss can lie far higher."], "values": {"unscreened_plasma_energy_of_free_electrons_eV": 5.34, "least_unscreened_plasma_energy_over_polarisations_eV": 5.2, "polarisation_of_plasmon_and_onset": "none, as they are those of the mean ε", "lowest_plasmon_eV": 2.6, "interband_onset_eV": null, "width_of_clear_window_above_plasmon_eV": 0.0, "reflectance_percent": {"450 nm": 13, "550 nm": 46, "633 nm": 76, "650 nm": 78}, "permittivity_at_633_nm": {"ε1": -4.8, "ε2": 1.9}, "interband_ε2": {"0.5 eV": 47, "0.75 eV": 12, "1 eV": 5.2, "1.25 eV": 3.4, "1.5 eV": 2.3, "2 eV": 1.5, "3 eV": 1.6, "5 eV": 5.9}, "plasmonic_quality_−ε1/ε2_at_633_nm": 2.5, "colour_CIELAB": {"L*": 76, "a*": 11, "b*": 52, "C*": 53}, "sunlight_absorbed_by_an_opaque_piece_percent": 32, "daylight_through_a_10_nm_film_percent": 79, "width_of_hyperbolic_range_eV": 0.0, "absorption_of_a_small_sphere_in_water_um2_per_um3": {"400 to 700 nm": 49, "700 to 1350 nm": 5.2}, "mean_interband_ε2_from_800_to_2500_nm": 9.9}, "structure": {"cell": {"a": 3.785, "c": 9.709}, "sites": [["La", "1a", 0, 0, 0], ["Sc", "2d", "1/3", "2/3", 0.344], ["S", "1b", 0, 0, 0.5], ["S", "2d", "1/3", "2/3", 0.7997]], "relaxed_in": "r²SCAN", "starting_structure": "a calculated one from the Open Quantum Materials Database"}, "ground_state": {"method": "r²SCAN", "program": "dft", "energy_above_hull_meV_per_atom": 40, "magnetic_order": "none"}, "notes_on_the_results": {"notes": ["The free electrons' plasma energy is 5.34 eV (5.2 across c and 5.6 along c). With the transitions between bands, the lowest plasmon lies at 2.60 eV, where the mean ε₁ rises through zero and ε₂, with the free electrons' part, is 1.9. By axis, the lowest plasmons are: none under 8 eV (a zero at 2.62 eV is too damped) across c and 2.58 eV along c.", "Up to 8 eV, the mean ε₂ of the transitions between bands has a local peak of 7.4 at 6.3 eV. It is already over 1 at 0.3 eV, the lowest energy that is looked at, so no onset is given. It is over 1 at the plasmon, so no clear window, in which it would stay under 1, opens there.", "At 633 nm, depending on the polarisation, it reflects 74% across c and 78% along c, a contrast of 4 points.", "Between 0.5 and 5 eV, a small sphere of it in water absorbs with its most prominent peak at 2.04 eV, where its cross-section for each volume is 118 μm² per μm³ and ε is −3.2 + 1.3i for the polarisation that absorbs most. The sphere's plasmon needs ε₁ near −3.5 and a small ε₂."]}, "run_times": {"this_property": ["r²SCAN single point with independent-particle optics (6 atoms, 576 k-points, 85 bands, k·p interpolation between the k-points): 42 s on 4 vCPUs (AMD EPYC)."]}}